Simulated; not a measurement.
{"conductor": "RhAl (CsCl type)", "grain_boundary": "asymmetric 27.8° boundary (2 -8 7)/(-10 4 1) (Σ13)", "series": ["Asymmetric high-angle grain boundaries in RhAl (CsCl type)", "The asymmetric 27.8° boundary (2 -8 7)/(-10 4 1) (Σ13) in cubic conductors"], "method_of_the_energies": "Plane-wave PAW DFT in our DFT code, at 0 K, without vibrations or spin–orbit coupling. The periodic cell has 230 atoms, and two boundaries about 16 Å apart, which an inversion makes alike. r²SCAN relaxed its atoms (to 0.015 eV/Å, on a coarser mesh, and without the program's test for saddles) and its third vector. The energies are single points on a mesh of 22 k-points in the whole zone, in a single layer along the normal, with a Gaussian smearing of 0.15 eV extrapolated to none, and with the search for lower electronic states on. Those in PBEsol and RPBE are on r²SCAN's structures, scaled evenly to each method's own bulk volume. The plane waves fade out smoothly around 450 eV in r²SCAN, 450 eV in PBEsol and 450 eV in RPBE. The boundary's energy is the excess over the perfect crystal, on the same k-points in the plane, so that much of their error cancels.", "method_of_the_resistance": "Landauer transmission at zero bias between two semi-infinite perfect crystals, from plane-wave PAW DFT in our DFT code, in r²SCAN, PBEsol and LAK (the meta-GGA of Lebeda, Aschebrock and Kümmel), all on one structure. The junction's potential comes from a slab of 334 atoms, with about 15 Å or more of each crystal, k-points that span 38 Å or more, a Gaussian smearing of 0.1 eV and no search for lower electronic states. Each crystal's potential comes from a bulk run of its own. The plane waves fade out smoothly around 450 eV in r²SCAN, 360 eV in PBEsol and 570 eV in LAK. The conductance per area, G, is averaged over the electrons' energies at 300 K, with the atoms at rest, and is summed over 62 inequivalent k-points in r²SCAN, on a fixed mesh of 12×10. With G₁ and G₂ the perfect crystals' ballistic conductances, the specific resistance is 1/G − (1/G₁ + 1/G₂)/2, a formula that takes the arriving electrons' directions to be randomised. 1 fΩ m² is 10⁻¹⁵ Ω m². The junction is one boundary of the periodic cell, cut midway to the next on each side, and not relaxed again. The program's second, refined self-consistent run was left out.", "structure_found_by": "Learned potentials only proposed the structures. 4 independent searches, and one more from their best, made 18,909 trials on the learned NEP89 and PET-MAD-XS, many with annealing, that varied the grains' slide and the boundary's number of atoms, and exchanged unlike atoms, at the crystal's own composition. The learned PET-MAD ranked the best, and another learned potential annealed the lowest again. r²SCAN relaxed 9 candidates, and this is the lowest that ended soundly, as the relaxation's mesh ranked them. No larger repeat was tried, and the search kept the boundary to a layer about 10 Å thick.", "tests": "These tests began from our usual meshes, which have a single layer of k-points along the normal. We tested one randomly drawn high-angle boundary in each of nine conductors, in r²SCAN. Grains about 1.7 times as thick changed the energy by at most 3%. Outside MoSi2, they changed the resistance by 4% in Cu and by under 2% in the rest. In six, 18 Å of each crystal in place of 11, and a finer sum over k-points, each changed the resistance by under 1%. MoSi2's changed by 7% with a longer slab and by 2% with a finer sum. Searches twice as long, from other seeds, changed the energy by at most 1.9% for eight boundaries in elemental metals and eight in compounds, but two of their resistances by 5 and 9%. For one boundary each in CoAl, RhAl, IrAl, NiSi and NiSi2, 22 Å of each crystal in place of 15 changed the resistance by at most 0.4%, though a crystal's potential had strayed by up to 0.5 eV. On 15 ordered grain boundaries in 11 conductors, 25 Å of each crystal in the slab changed the resistance by at most 0.5%. As a second code, SIESTA with TBtrans repeated 21 of our smaller general boundaries and faults in PBEsol, on the same structures and by the same formula. Of those, 9 had guests, and all were drawn at random. Our DFT code's whole resistance differed from SIESTA's by a median 0.9%, and by at most 19%.", "lab_check": "We found no usable measurement of the resistance of a boundary or fault in such a compound. On elemental metals' clean boundaries this method missed its lab check, as in earlier studies, since real polycrystals resisted up to several times as much. These energies haven't been compared with measurements.", "geometry": {"chosen": "At random, from the boundaries with unlike planes on the two sides that fit a small periodic cell, are turned by over 15° and lie over 10° from a symmetric one, leaving out those near Σ3 to Σ11. It stands for a general boundary, but isn't a draw from a real film's.", "lower grain": {"plane": "(2 -8 7)", "along_x": "[-1 -2 -2]"}, "upper grain": {"plane": "(-10 4 1)", "along_x": "[-1 -2 -2]"}, "disorientation_deg": 27.8, "that_smallest_equivalent_rotation's_axis_from_the_boundary's_normal_deg": 46, "sigma": 13, "largest_strain_of_either_grain_in_the_plane_percent": 0.0, "r²SCAN_lattice_constants_A": [2.979, 2.979, 2.979]}, "doubts": ["Some of these results are doubtful; see the notes after them."], "energy_J_m2": {"r²SCAN": 1.79, "PBEsol": 1.76, "RPBE": 1.52}, "resistance": {"r²SCAN": {"specific_resistance_fOhm_m2": 3.56, "conductance_per_fOhm_m2": 0.1702, "perfect_crystal's_ballistic_conductance_per_fOhm_m2": {"lower grain": 0.418, "upper grain": 0.447}, "percent_of_channels_reflected": {"lower grain": 59.3, "upper grain": 62.0}, "percent_that_must_reflect_for_want_of_a_channel_at_the_same_wavevector_of_this_cell": {"lower grain": 3.0, "upper grain": 9.0}, "change_in_the_resistance_on_every_other_k_point_percent": 4.1}, "PBEsol": {"specific_resistance_fOhm_m2": 3.41, "conductance_per_fOhm_m2": 0.1762, "perfect_crystal's_ballistic_conductance_per_fOhm_m2": {"lower grain": 0.427, "upper grain": 0.457}, "percent_of_channels_reflected": {"lower grain": 58.7, "upper grain": 61.4}, "percent_that_must_reflect_for_want_of_a_channel_at_the_same_wavevector_of_this_cell": {"lower grain": 2.0, "upper grain": 9.0}, "change_in_the_resistance_on_every_other_k_point_percent": 4.7}, "LAK": {"specific_resistance_fOhm_m2": 3.86, "conductance_per_fOhm_m2": 0.1598, "perfect_crystal's_ballistic_conductance_per_fOhm_m2": {"lower grain": 0.403, "upper grain": 0.432}, "percent_of_channels_reflected": {"lower grain": 60.3, "upper grain": 63.0}, "percent_that_must_reflect_for_want_of_a_channel_at_the_same_wavevector_of_this_cell": {"lower grain": 2.0, "upper grain": 9.0}, "change_in_the_resistance_on_every_other_k_point_percent": 3.7}}, "its_range_across_methods_as_percent_of_their_mean": 12.5, "resistivity_that_one_such_boundary_across_a_line_every_10_nm_would_add_uOhm_cm": {"r²SCAN": 35.6, "PBEsol": 34.1, "LAK": 38.6}, "resistance_over_that_of_a_wall_that_scatters_every_electron_at_random": {"r²SCAN": 1.5, "PBEsol": 1.5, "LAK": 1.6}, "copper_by_the_same_methods": {"of": "the same boundary", "specific_resistance_fOhm_m2": {"r²SCAN": 0.178, "PBEsol": 0.178, "LAK": 0.182}, "this_one's_over_that": {"r²SCAN": 20, "PBEsol": 19, "LAK": 21}}, "another_form_of_this_boundary": {"about": "In r²SCAN, the highest form on which one of the searches ended, as the relaxation's mesh ranked them.", "energy_J_m2": 1.83, "specific_resistance_fOhm_m2": 4.16}, "the_boundary": {"about": "In r²SCAN, against the perfect crystal with as many atoms. An atom is disturbed if its dozen or so nearest neighbours lie, as a root mean square, over 0.26 Å from their places on either side, where one of the wrong element counts as missing.", "repeat's_area_A2": 96.0, "excess_volume_A3_per_A2": 0.44, "disturbed_atoms_per_nm2": 41.7, "thickness_of_their_layer_A": 7.4, "change_in_pairs_within_2.78_A_per_nm2": {"Al–Al": 6.3, "Al–Rh": -30.2, "Rh–Rh": 4.2}, "shortest_distances_A": {"Al–Al": {"here": 2.58, "in_the_bulk": 2.98}, "Al–Rh": {"here": 2.38, "in_the_bulk": 2.58}, "Rh–Rh": {"here": 2.55, "in_the_bulk": 2.98}}, "roomiest_hole's_distance_to_its_atoms_A": {"here": 2.3, "in_the_bulk": 1.67}}, "structure": {"repeat_in_the_plane_A": [[8.9356, 0.0, 0.0], [2.9785, 10.7393, 0.0]], "lower_crystal": {"fills_the_heights_below_A": -0.069, "vectors_A": [[-8.9356, 0.0, 0.0], [-2.9785, -10.7393, 0.0], [3.9714, 1.3768, 0.2754]], "atoms_A": [["Rh", 1.489, 5.37, 0.0], ["Al", -0.993, 6.058, 0.138]]}, "atoms_between_A": [["Rh", 1.489, 5.37, 0.0], ["Al", 7.936, 6.069, 0.126], ["Rh", 5.46, 6.743, 0.259], ["Al", 2.978, 7.424, 0.419], ["Rh", 9.426, 8.12, 0.541], ["Al", 6.95, 8.809, 0.673], ["Rh", 4.462, 9.498, 0.789], ["Al", 10.908, 10.192, 0.981], ["Rh", 5.447, 0.139, 1.1], ["Al", 2.991, 0.829, 1.237], ["Rh", 0.509, 1.529, 1.368], ["Al", 6.94, 2.206, 1.558], ["Rh", 4.48, 2.886, 1.677], ["Al", 2.012, 3.579, 1.802], ["Rh", 8.458, 4.27, 1.913], ["Al", 5.967, 4.924, 2.091], ["Rh", 3.49, 5.628, 2.184], ["Al", 9.943, 6.325, 2.341], ["Rh", 7.448, 7.014, 2.451], ["Al", 4.974, 7.693, 2.584], ["Rh", 2.483, 8.385, 2.716], ["Al", 8.923, 9.097, 2.905], ["Rh", 6.449, 9.785, 2.992], ["Al", 3.967, 10.474, 3.09], ["Rh", 7.41, 0.401, 3.259], ["Al", 4.994, 1.109, 3.56], ["Rh", 2.536, 1.803, 3.577], ["Al", 8.921, 2.518, 3.711], ["Rh", 6.461, 3.168, 3.89], ["Rh", 1.557, 4.534, 4.115], ["Al", 4.03, 3.812, 4.172], ["Al", 7.971, 5.182, 4.269], ["Rh", 5.462, 5.918, 4.348], ["Al", 2.993, 6.554, 4.546], ["Rh", 9.423, 7.288, 4.605], ["Al", 6.962, 8.016, 4.811], ["Rh", 4.454, 8.704, 4.828], ["Al", 10.838, 9.382, 5.09], ["Rh", 0.41, 0.695, 5.283], ["Rh", 8.439, 10.038, 5.283], ["Al", 2.945, 0.075, 5.407], ["Al", 2.034, 2.726, 5.96], ["Rh", 4.585, 1.965, 5.996], ["Rh", 8.505, 3.406, 6.013], ["Rh", 7.499, 6.182, 6.447], ["Rh", 3.539, 4.766, 6.463], ["Al", 6.055, 3.981, 6.474], ["Al", 9.967, 5.488, 6.493], ["Al", 7.165, 1.276, 6.533], ["Al", 4.945, 6.941, 6.563], ["Rh", 2.429, 7.55, 6.702], ["Al", 3.815, 9.727, 6.989], ["Rh", 6.35, 9.016, 7.068], ["Al", 9.0, 8.051, 7.101], ["Rh", 0.859, 1.368, 7.8], ["Al", 8.261, 10.419, 7.805], ["Al", 3.304, 1.566, 8.214], ["Rh", 5.665, 5.57, 8.389], ["Al", 1.362, 3.673, 8.532], ["Rh", 10.723, 10.11, 8.55], ["Rh", 3.977, 7.972, 8.685], ["Al", 8.228, 5.76, 8.782], ["Rh", 5.824, 1.716, 8.917], ["Al", 6.357, 7.918, 9.217], ["Rh", 3.816, 3.814, 9.29], ["Rh", 1.82, 6.034, 9.302], ["Al", 4.362, 10.304, 9.469], ["Al", 8.255, 1.754, 9.601], ["Rh", 8.787, 8.239, 9.684], ["Al", 6.381, 3.904, 9.945], ["Rh", 6.824, 10.411, 9.993], ["Al", 4.268, 6.13, 10.3], ["Rh", 1.853, 1.888, 10.4], ["Al", 11.231, 8.378, 10.426], ["Al", 9.321, 10.578, 10.629], ["Rh", 8.836, 4.087, 10.644], ["Rh", 6.868, 6.253, 10.964], ["Al", 4.339, 2.025, 10.974], ["Al", 2.368, 4.273, 11.238], ["Rh", 4.883, 8.508, 11.283], ["Al", 9.37, 6.452, 11.454], ["Rh", 11.792, 10.701, 11.481], ["Rh", 6.842, 2.158, 11.718], ["Al", 7.373, 8.64, 11.813], ["Rh", 4.864, 4.362, 12.042], ["Al", 2.397, 0.109, 12.124], ["Rh", 2.857, 6.588, 12.305], ["Al", 9.334, 2.308, 12.411], ["Rh", 9.826, 8.785, 12.546], ["Al", 7.366, 4.496, 12.701], ["Rh", 4.877, 0.242, 12.798], ["Al", 5.37, 6.711, 12.982], ["Rh", 2.888, 2.45, 13.106], ["Al", 3.374, 8.927, 13.25], ["Rh", 9.848, 4.66, 13.391], ["Al", 7.348, 0.375, 13.506], ["Rh", 7.867, 6.857, 13.649], ["Al", 5.366, 2.575, 13.782], ["Rh", 5.883, 9.069, 13.953], ["Al", 3.383, 4.794, 14.066], ["Rh", 0.909, 0.528, 14.226], ["Al", 10.33, 7.003, 14.339], ["Rh", 7.853, 2.72, 14.48], ["Al", 8.356, 9.201, 14.605], ["Rh", 5.874, 4.927, 14.766], ["Al", 3.398, 0.667, 14.881], ["Rh", 3.889, 7.138, 15.053], ["Al", 1.411, 2.873, 15.161], ["Rh", 10.841, 9.343, 15.324], ["Al", 8.364, 5.073, 15.437], ["Rh", 5.875, 0.799, 15.58], ["Al", 6.381, 7.275, 15.713], ["Rh", 3.89, 3.004, 15.86], ["Al", 4.396, 9.482, 16.0], ["Rh", 1.91, 5.211, 16.145], ["Al", 8.363, 0.943, 16.275]], "upper_crystal": {"fills_the_heights_above_A": 16.343, "vectors_A": [[-8.9356, 0.0, 0.0], [-2.9785, -10.7393, 0.0], [-1.9857, 2.2029, 0.2754]], "atoms_A": [["Rh", 1.91, 1.081, 16.963], ["Al", -0.572, 0.943, 16.275]]}}, "notes_on_the_results": {"doubts": ["Fewer than two of the independent searches ended on a form that r²SCAN puts within 0.03 J/m² of this one, so a lower one may well exist.", "In r²SCAN another form, within 0.04 J/m² of this one, resists 17% more."]}, "run_times": ["r²SCAN relaxation of the bulk, in our DFT code (2 atoms): 7 s on 16 vCPUs (AMD EPYC).", "search for the boundary's low forms, on the learned potentials NEP89, PET-MAD-XS and PET-MAD, 5 runs: 5,458 to 5,539 s each on 32 vCPUs (AMD EPYC, Intel Xeon).", "anneals by molecular dynamics, and relaxations with a learned potential, and not DFT, 3 runs (218 to 238 atoms): 608 to 765 s each on one shared H100.", "r²SCAN relaxation of a form of the boundary, in our DFT code, 9 runs (218 to 238 atoms): 11 to 18 s each on one H100.", "r²SCAN single points of the grains' perfect crystals, in our DFT code, 2 runs (2 atoms): 7 to 13 s each on one H100.", "r²SCAN single point of the bicrystal, in our DFT code, 2 runs (218 to 230 atoms): 70 to 78 s each on one H100.", "PBEsol relaxation of the bulk, in our DFT code (2 atoms): 8 s on one H200.", "PBEsol single point of the bicrystal, in our DFT code (230 atoms): 51 s on one H100.", "PBEsol single points of the grains' perfect crystals, in our DFT code (2 atoms): 12 s on one H100.", "RPBE relaxation of the bulk, in our DFT code (2 atoms): 7 s on one H200.", "RPBE single point of the bicrystal, in our DFT code (230 atoms): 49 s on one H100.", "RPBE single points of the grains' perfect crystals, in our DFT code (2 atoms): 13 s on one H100.", "r²SCAN transmission in our DFT code, 2 runs (328 to 334 atoms): 176 s each on one H100.", "PBEsol transmission in our DFT code (334 atoms): 152 s on one H100.", "LAK transmission in our DFT code (334 atoms): 233 s on one H100."]}